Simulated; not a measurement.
{"formula": "LiLaBiH", "space_group": "P4/nmm", "property": "electric field gradients and quadrupole couplings", "method": {"name": "r²SCAN", "program": "dft", "known_error": "In our tests on 74 crystals, 83 quadrupole couplings of various elements lay typically 10% from the measured ones, and within 25% four times in five, though small ones can be far off."}, "notes": ["The gradients are for atoms at rest. Vzz is the tensor's principal value of largest size. A coupling is the size of eQVzz/h, for the isotope's tabulated quadrupole moment Q (Stone, IAEA, INDC(NDS)-0833, 2021, and for Bi arXiv:2503.19488). The gradients are calculated with harder PAW data than usual, which can change the gradients at elements other than Bi by about a tenth.", "Spin–orbit coupling is left out, which can move the gradients at and beside Bi. In our tests it moved some heavy elements' by next to nothing, and Bi's in Bi₂Se₃ by over half.", "Our tests had no ²H.", "The remaining notes are on the crystal's structure and ground state.", "The ground state's two gaps alone don't show whether spin–orbit coupling has inverted the bands.", "Without spin–orbit coupling, the gap in r²SCAN of a compound of Pb, Bi or Po can be far wider than the real one, as it is in PbTe and Bi₂Te₃.", "With spin–orbit coupling a gap in r²SCAN is usually too narrow, unless the bands are inverted, so it needn't be nearer the real one than the gap without."], "values": {"sites": {"Li": {"Vzz_1e21_V_per_m2": -0.037, "asymmetry": 0.0, "isotope": "7Li", "quadrupole_coupling_size_MHz": 0.035, "highest_NQR_line_MHz": 0.018}, "La": {"Vzz_1e21_V_per_m2": 6.8, "asymmetry": 0.0, "isotope": "139La", "quadrupole_coupling_size_MHz": 33.9, "highest_NQR_line_MHz": 7.25}, "Bi": {"Vzz_1e21_V_per_m2": 12.6, "asymmetry": 0.0, "Vzz_axis": "along c", "isotope": "209Bi", "quadrupole_coupling_size_MHz": 128, "highest_NQR_line_MHz": 21.4}, "H": {"Vzz_1e21_V_per_m2": -0.15, "asymmetry": 0.0, "isotope": "2H", "quadrupole_coupling_size_MHz": 0.01, "highest_NQR_line_MHz": 0.008}}}, "structure": {"origin_choice": 2, "cell": {"a": 4.439, "c": 8.567}, "sites": [["Li", "2a", 0.75, 0.25, 0], ["La", "2c", 0.25, 0.25, 0.3679], ["Bi", "2c", 0.25, 0.25, 0.7889], ["H", "2b", 0.75, 0.25, 0.5]], "relaxed_in": "r²SCAN", "starting_structure": "a calculated one from the Alexandria database"}, "ground_state": {"method": "r²SCAN", "program": "dft", "energy_above_hull_meV_per_atom": 0, "magnetic_order": "none"}, "notes_on_the_results": {"notes": ["By Löwdin's projections, Bi's p orbital along the axis of Vzz holds 1.37 electrons, and the two across it 1.39 each on average. These counts move charge from anions to cations, so they compare only between sites with like neighbours, and to about 0.03 electron. In our tests an imbalance of under 0.2 electron followed the gradient poorly."]}, "run_times": {"this_property": ["r²SCAN single point with electric field gradients (8 atoms, 216 k-points, 800 eV cutoff): 15 s on 4 vCPUs (Intel Xeon).", "r²SCAN single point (8 atoms, 216 k-points): 14 s on 4 vCPUs (Intel Xeon).", "Together these used 1.9 vCPU-minutes."]}}